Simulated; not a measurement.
{"formula": "Y2Ge", "space_group": "Cmcm", "property": "magnetic ground state among collinear orders", "method": {"name": "r²SCAN", "program": "dft", "known_error": "On metals with no moment on V to Ni or in an f shell in our tests, it told rightly whether a magnet has a net moment or is an antiferromagnet in 4 of 7, gave moments to 7 of 18 that have no magnetic order, and made weak magnets' moments several times too large. Its competing phases and elements may have used any of our builds. Put on one zero, their energies agreed within 0.13 meV per atom in nine of ten, but about one magnetic run in fifty ended in another state."}, "caution": "Some of these results are doubtful; see the notes after them.", "structure": {"cell": {"a": 4.193, "b": 11.775, "c": 6.462}, "sites": [["Y", "4a", 0, 0, 0], ["Y", "4c", 0, 0.2901, 0.25], ["Ge", "4c", 0, 0.6147, 0.25]], "relaxed_in": "r²SCAN", "starting_structure": "a calculated one from the Open Quantum Materials Database"}, "values": {"magnetic_order": "none", "kind_of_order_is_decided_in_this_method": false, "net_moment_μB_per_formula_unit": 0.0}, "ground_state": {"method": "r²SCAN", "program": "dft", "energy_above_hull_meV_per_atom": 77}, "notes_on_the_results": {"notes": ["A second start reached a lower form with another magnetic state, so the kind of order isn't decided.", "The crystal's relaxation began in space group Pnma with 12 atoms in the primitive cell, and ended within 0.03 Å of the higher symmetry of space group Cmcm.", "Started from a learned potential's guess instead, DFT relaxes the crystal into another form, with space group Pnma and 25.98 Å³ per atom, which is 16 meV per atom lower, and which the energy above the hull doesn't count. That form is ferromagnetic, with moments of up to 0.41 μB within atomic spheres.", "No lower state came from starting with parallel spins."]}}